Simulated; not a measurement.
{"formula": "C10H7Cu3I2N2S", "space_group": "C2/m", "property": "relaxed structure and formation energy", "method": {"name": "r²SCAN+rVV10", "program": "dft", "known_error": "On molecular and organic crystals with hydrogen in our tests, none with a Hubbard U, it put 14 formation energies 0.1 eV per atom below their measured enthalpies, and made volumes 5% too small, on average. Its competing phases and elements may have used any of our builds. Put on one zero, their energies agreed within 0.13 meV per atom in nine of ten, but about one magnetic run in fifty ended in another state."}, "notes": ["The values with spin–orbit coupling rest on a further run, with no atom moved. All the others leave it out.", "The hull is built from a list of measured and predicted phases of these elements, in the same method. Most of those were relaxed by a learned potential and then loosely by DFT, which in a few left the potential's cell as it was.", "In our tests the cohesive energies of 22 transition metals missed by 0.4 eV per atom on average, and a compound carries its elements' errors in proportion.", "The formation energy leaves out zero-point energy, which matters with so much hydrogen.", "An organic compound can lie far above the hull and still keep, since its bonds change only over high barriers.", "The groups are judged by their atoms' distances, and leave out bonds to metals.", "A label such as Cu1 counts that element's sites, in the structure's order.", "The formation energy is relative to fcc Cu, graphite, N₂ molecules, H₂ molecules, orthorhombic S₈ and solid I₂.", "Our list of phases has no other structure of this formula, so none was compared.", "r²SCAN binds monovalent Cu in halides too weakly against divalent Cu and the metal, by 0.3 to 0.5 eV for each Cu atom in our tests against measurement. So it makes the real CuCl, CuBr and CuI unstable, and halides with less Cu too stable.", "r²SCAN+rVV10 puts Cu's and Ag's filled d levels too high, so such a compound's gap is typically 0.6 to 1.1 eV too narrow, and can close."], "structure": {"cell": {"a": 12.186, "b": 9.371, "c": 11.899, "beta": 106.03}, "sites": [["Cu", "4i", 0.044, 0, 0.9129], ["Cu", "8j", 0.1852, 0.1977, 0.9002], ["C", "4i", 0.2983, 0, 0.1282], ["C", "4i", 0.3387, 0, 0.366], ["C", "4i", 0.3579, 0, 0.4935], ["C", "4i", 0.3973, 0, 0.7376], ["C", "8j", 0.1122, 0.3719, 0.3232], ["C", "8j", 0.1315, 0.3716, 0.4437], ["C", "8j", 0.1691, 0.3747, 0.6989], ["N", "8j", 0.1887, 0.3736, 0.8152], ["H", "4i", 0.4132, 0, 0.8318], ["H", "8j", 0.1024, 0.2713, 0.2765], ["H", "8j", 0.1366, 0.2695, 0.4876], ["H", "8j", 0.1584, 0.2701, 0.6586], ["S", "4i", 0.2686, 0, 0.9773], ["I", "4g", 0, 0.2387, 0], ["I", "4i", 0.0434, 0, 0.6973]], "relaxed_in": "r²SCAN+rVV10", "before_relaxation": {"source": "a measured one from the Crystallography Open Database", "space_group": "C2/m", "cell": {"a": 12.51, "b": 9.451, "c": 12.047, "beta": 107}, "sites": [["Cu", "4i", 0.0346, 0, 0.9054], ["Cu", "8j", 0.184, 0.1955, 0.8974], ["C", "4i", 0.2994, 0, 0.129], ["C", "4i", 0.3401, 0, 0.3642], ["C", "4i", 0.3588, 0, 0.492], ["C", "4i", 0.397, 0, 0.7311], ["C", "8j", 0.1116, 0.3734, 0.3268], ["C", "8j", 0.1301, 0.3743, 0.4457], ["C", "8j", 0.1683, 0.3756, 0.7], ["N", "8j", 0.1868, 0.3747, 0.8151], ["H", "4i", 0.4089, 0, 0.8119], ["H", "8j", 0.105, 0.2874, 0.2862], ["H", "8j", 0.1352, 0.2877, 0.4854], ["H", "8j", 0.1605, 0.2886, 0.6606], ["S", "4i", 0.2712, 0, 0.9791], ["I", "4g", 0, 0.2349, 0], ["I", "4i", 0.0479, 0, 0.6982]]}}, "values": {"formation_energy_eV_per_atom": -0.014, "energy_above_hull_meV_per_atom": 227, "cohesive_energy_eV_per_atom": 4.87, "band_gap_eV": 1.52, "gap_is_direct": false, "least_direct_gap_eV": 1.6, "density_g_per_cm3": 3.21, "volume_Å3_per_atom": 13.06, "magnetic_order": "none", "formation_energy_with_spin_orbit_eV_per_atom": -0.012, "band_gap_with_spin_orbit_eV": 1.49, "least_direct_gap_with_spin_orbit_eV": 1.57, "covalent_groups_of_non_metals_per_formula_unit": {"C10H7N2S": 1}, "dimensions_of_bonding": 2, "is_polar": false, "nearest_neighbours_Å": {"C–H": 1.08, "C–N": 1.34, "C–C": 1.39, "C–S": 1.73, "Cu–N": 1.94, "Cu–Cu": 2.56, "Cu–I": 2.56}, "neighbours": {"Cu1": "3 Cu (2 at 2.56 and 1 at 2.58 Å), 3 I (1 at 2.56 and 2 at 2.58 Å) and 1 S at 2.63 Å [CuI₃S, with angles of 90, 101, 117 and 120°]", "Cu2": "1 N at 1.94 Å, 1 S at 2.19 Å (N–Cu–S 150°), 2 Cu at 2.56 and 2.65 Å and 2 I at 2.85 and 3.15 Å [CuNSI₂, with angles of 85 to 150°; 1 more S at 3.16 Å]", "C1": "2 N at 1.35 Å (123° apart) and 1 S at 1.73 Å", "C2 and C3": "3 C at 1.39 to 1.47 Å", "C4, C5 and C6": "1 H at 1.08 Å and 2 C at 1.39 to 1.40 Å (C–C–C 119 to 121°)", "C7": "1 H at 1.08 Å, 1 N at 1.34 Å and 1 C at 1.39 Å (N–C–C 123°)", "N": "2 C at 1.34 and 1.35 Å (118° apart) and 1 Cu at 1.94 Å", "H1, H2, H3 and H4": "1 C at 1.08 Å", "S": "1 C at 1.73 Å and 3 Cu (2 at 2.19 and 1 at 2.63 Å)", "I1": "4 Cu (2 at 2.58 and 2 at 2.85 Å)", "I2": "3 Cu (1 at 2.56 and 2 at 3.15 Å)"}, "shortest_distances_of_other_pairs_Å": {"Cu–C": 2.87}, "lowest_mixture_of_other_formulas": [{"formula": "NH4I", "space_group": "P4/nmm", "share_of_atoms": 0.42, "formation_energy_eV_per_atom": -0.499, "structure_is_from": "the Materials Project"}, {"formula": "C", "share_of_atoms": 0.4}, {"formula": "Cu3S2", "space_group": "P-42_1m", "share_of_atoms": 0.1, "formation_energy_eV_per_atom": -0.267, "structure_is_by_analogy": true}, {"formula": "Cu", "share_of_atoms": 0.052}, {"formula": "Cu4I5", "space_group": "I-4", "share_of_atoms": 0.018, "formation_energy_eV_per_atom": -0.215, "structure_is_from": "OQMD"}, {"formula": "N2", "space_group": "P4_2/mnm", "share_of_atoms": 0.01, "formation_energy_eV_per_atom": -0.047, "structure_is_from": "the Materials Project"}], "energy_above_that_mixture_meV_per_atom": 227}, "measured": ["Measured at 223 K: a = 12.510 Å, b = 9.451 Å, c = 12.047 Å and β = 107.00° (Zhang et al., Dalton transactions, 2016; COD 7040843). The relaxed volume is 4.1% smaller. In the measured cell, the relaxed fractional coordinates put every atom but H within 0.13 Å of its measured place, and every H within 0.23 Å. A measured place of H is often rough, above all where it was found with X-rays, which hardly see H and put it too near the atom that it is bonded to. One Cu atom's nearest S in the measured crystal lies at 2.83 Å, and in the relaxed one those two lie 2.63 Å apart. Either the calculation or the measurement may be at fault, since published coordinates are often much less sure than the cell."], "notes_on_the_results": {"notes": ["DFT reaches this structure both by itself and after a learned potential has taken the relaxation's first steps. No distortion of lower symmetry was looked for, except any that an order of spins or orbitals brings, so the crystal may be unstable against one.", "Through its 1 S and 3 I, Cu1 shares faces with 2 Cu, an edge with 1 Cu, and corners with 2 Cu (Cu–I–Cu 109°). Through its 1 N, 1 S and 2 I, Cu2 shares a face with 1 Cu, an edge with 1 Cu, and corners with 2 Cu (Cu–I–Cu 109 to 164°). That count leaves out C.", "The strongest bonds, judged by their lengths, form layers, and the shortest contact between those is H–H at 2.72 Å. Between atoms other than H it is C–C at 3.36 Å.", "No moments survive from a start with parallel spins.", "The band gap is indirect, from the zone-boundary point k = (0.5, 0.5, 0) to a point near k = (0, 0.17, 0). The least direct gap lies at a point near k = (0.35, 0.4, 0.13). Here k is in the reciprocal axes of the conventional cell."]}, "run_times": {"relaxation_and_ground_state": ["The learned potential PET-MAD, first guess at the structure, which DFT may not use (50 atoms): 26 s on 4 vCPUs (AMD EPYC).", "r²SCAN+rVV10 single point, 3 runs (50 atoms): from 9 s (15 k-points) to 16 s (16 k-points, spin-polarised) on 16 vCPUs (AMD EPYC), summing to 40 s.", "r²SCAN+rVV10 relaxation, 5 runs (50 atoms): from 15 s (16 k-points, 2 steps) to 38 s (16 k-points, 13 steps) on 16 vCPUs (AMD EPYC), summing to 2.0 min.", "r²SCAN+rVV10 single point with band energies, 2 runs (50 atoms, 16 k-points): 17 s (bands at 50 k-points) and 28 s (bands at 51 k-points) on 16 vCPUs (AMD EPYC).", "r²SCAN+rVV10+SOC single point with band energies (50 atoms, 15 k-points, bands at 12 k-points): 34 s on 16 vCPUs (AMD EPYC).", "Together these used 65 vCPU-minutes."]}}